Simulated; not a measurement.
{"formula": "Na3AlH6", "space_group": "P2_1/c", "property": "elastic stiffness", "method": {"name": "r²SCAN, from the stresses under strains of about 1% with the atoms relaxed, at 0 K", "program": "dft", "known_error": "In our tests of r²SCAN on semiconductors and insulators without moments, the bulk modulus was typically 6% from the measured one (167 crystals), and the shear modulus 4%, mostly too high (57)."}, "notes": ["The constants are the independent ones, in Voigt's notation, with x along a and y in the plane of a and b.", "The first three moduli are a polycrystal's, as Hill's means of Reuss's and Voigt's bounds, and they give the sound speeds and the Debye temperature. The hydrostatic bulk modulus is a single crystal's, in the limit of zero pressure. The minimum conductivity is Cahill's estimate of what vibrations alone would carry in the same solid fully disordered, at high temperature, and isn't the crystal's.", "An elastically stable crystal can still have unstable vibrations.", "The remaining notes are on the crystal's structure and ground state.", "The gap in r²SCAN is typically 20 to 30% too narrow, by our tests."], "values": {"bulk_modulus_GPa": 33.1, "shear_modulus_GPa": 22.1, "young_modulus_GPa": 54.2, "poisson_ratio": 0.23, "elastically_stable": true, "elastic_constants_GPa": {"C11": 62.8, "C12": 19.1, "C13": 19.0, "C22": 63.2, "C23": 18.5, "C33": 59.5, "C44": 26.2, "C55": 24.7, "C66": 19.7, "C15": 2.0, "C25": 5.4, "C35": -8.1, "C46": 3.4}, "density_g_per_cm3": 1.52, "hydrostatic_bulk_modulus_GPa": 33.1, "bulk_modulus_bounds_GPa": [33.1, 33.1], "shear_modulus_bounds_GPa": [21.4, 22.7], "universal_anisotropy_index": 0.3, "bulk_over_shear_modulus": 1.5, "young_moduli_along_x_y_z_GPa": [53.4, 52.4, 47.0], "linear_compressibilities_along_x_y_z_per_TPa": [9.7, 9.68, 10.8], "longitudinal_sound_speed_km_per_s": 6.42, "transverse_sound_speed_km_per_s": 3.81, "mean_sound_speed_km_per_s": 4.22, "debye_temperature_K": 562, "minimum_lattice_thermal_conductivity_W_per_m_K": 1.6}, "measured": ["Measured: density 1.45 g/cm³.", "Measured: density 1.455 g/cm³."], "structure": {"cell": {"a": 5.312, "b": 5.503, "c": 9.297, "beta": 124.8}, "sites": [["Na", "2a", 0, 0, 0], ["Na", "4e", 0.2581, 0.0482, 0.7474], ["Al", "2d", 0.5, 0, 0.5], ["H", "4e", 0.1841, 0.045, 0.283], ["H", "4e", 0.2732, 0.6699, 0.0443], ["H", "4e", 0.3994, 0.2327, 0.0612]], "relaxed_in": "r²SCAN", "starting_structure": "a measured one, of the deuterated compound, from the Crystallography Open Database"}, "ground_state": {"method": "r²SCAN", "program": "dft", "energy_above_hull_meV_per_atom": 0, "magnetic_order": "none"}, "run_times": {"this_property": ["r²SCAN relaxation in a fixed cell for the elastic constants, 4 runs (20 atoms, 90 k-points, 3 steps): 11 to 24 s each on 4 vCPUs, summing to 60 s.", "r²SCAN relaxation in a fixed cell for the elastic constants, 4 runs (20 atoms, 90 k-points): from 5 s (1 step) to 11 s (3 steps) on 16 vCPUs, summing to 36 s.", "r²SCAN relaxation in a fixed cell for the elastic constants (20 atoms, 90 k-points, 4 steps): 3 s on one H100 GPU.", "Together these used 14 vCPU-minutes and 3 s of an H100."]}}